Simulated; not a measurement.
{"material": "amorphous Si₈₇La₁₃ oxide", "family": "silicate glasses and oxynitrides", "design": {"base": "Si", "second": "La", "second_percent": 13, "third": null, "third_percent": 0, "fourth": null, "fourth_percent": 0, "nitrogen": 0}, "nominal_atomic_percent": {"La": 4.43, "O": 65.93, "Si": 29.64}, "method": "One cell of this glass, which learned potentials quenched from the melt and DFT then relaxed. One cell's values scatter about the glass's. Springs kept the hot anions from pairing. So fast a quench leaves more disorder than a real glass has, and the composition may really crystallise or unmix. VASP then calculated the cells in r²SCAN+rVV10 at one k-point, without spin. A cell counts as relaxed if no force is over 0.15 eV/Å. A learned potential proposes how the ions follow a strain or a field, and directions in which it slides are pinned. That can leave one cell's modulus a fifth too high. The moduli are Voigt's averages, an upper bound. Neighbours are counted within 1.32 times the cation's usual distance to its three nearest anions, and their means are over the cations. The mean bond length averages each kind of bond's median. The formation energy is from the elements' crystals and molecules, whose runs had their own cutoff and k-meshes, with no correction. ε∞ and the Born charges are plain r²SCAN's. The spectrum is VASP's r²SCAN+U, with a U of 3 eV on La's 4f shell, in Dudarev's form. It is of independent electrons on a 2×2×2 mesh, with the empty bands raised by HSE06's shift from r²SCAN+U's levels. Tauc's line is fitted where α is 30,000 to 200,000 per cm, and no gap is given where it ends well below the cells' lowest transitions. The index is at 633 nm, from ε∞ in a finite field, with that spectrum's dispersion.", "check_against_measurements": {"summary": "Against measurements on dense films and bulk glasses of oxides and oxynitrides, this method's mean error, and its root-mean-square error in a change, were: density 1% low and 5% (45 cases); Young's modulus 18% low and 21% (29 cases); index 1% high and 3% (34 cases); dielectric constant κ 3% low and 37% (76 cases); Tauc gap 13% low and 23% (31 cases, and 1 with no value). Over amorphous materials of all sorts, they were 1% high and 2% for 50 bond lengths, and 1% high and 13% for 53 coordination numbers. No formation energy or thermal conductivity was compared. Those cases had no U on La, so the Tauc gap and the index with it haven't been compared with measurements.", "properties": {"density": {"bar": "met", "least_change_taken_as_resolved": "12%"}, "Young's modulus": {"bar": "missed, with an error in a change of 21% (23% among films), against a bar of 11% and 64% for predicting no change", "least_change_taken_as_resolved": "26%"}, "refractive index": {"bar": "missed, with an error in a change of 4.1% among films, against a bar of 3.5% and 19% for predicting no change", "least_change_taken_as_resolved": "7%"}, "dielectric constant κ": {"bar": "missed, with an error in a change of 37% (45% among films), against a bar of 15% and 90% for predicting no change", "least_change_taken_as_resolved": "57%"}, "Tauc gap": {"bar": "missed, with an error in a change of 23%, against a bar of 9% and 39% for predicting no change", "least_change_taken_as_resolved": "26%"}, "mean bond length": {"bar": "missed, with an error in a change of 2.7% among films, against a bar of 2% and 22% for predicting no change", "least_change_taken_as_resolved": "4%"}, "mean coordination number": {"bar": "missed, with an error in a change of 13% (15% among films), against a bar of 10% and 69% for predicting no change", "least_change_taken_as_resolved": "17%"}}}, "atoms_in_the_cell": {"La": 6, "O": 67, "Si": 29}, "density_g_per_cm3": 3.028, "youngs_modulus_gpa": 76.359, "mean_coordination": 4.543, "mean_bond_length_angstrom": 1.895, "formation_energy_ev_per_atom": -3.099, "static_dielectric_constant": 6.732, "refractive_index": 1.582, "tauc_gap_ev": 6.553, "bulk_modulus_gpa": 47.414, "shear_modulus_gpa": 31.0, "electronic_dielectric_constant": 2.466, "hse06_gap_between_levels_at_gamma_ev": 6.0, "failures": [], "structure_from_the_learned_potential": {"cubic_cell_side_angstrom": 11.467, "positions_angstrom": {"La": [[1.999, 0.809, 1.685], [4.286, 1.421, 4.985], [4.562, 4.493, 7.861], [0.295, 0.572, 5.293], [5.582, 5.478, 11.296], [10.244, 10.099, 2.597]], "O": [[8.491, 9.854, 6.652], [0.68, 8.452, 10.704], [9.288, 10.281, 0.604], [11.194, 5.459, 7.048], [5.681, 5.125, 2.234], [8.811, 6.003, 8.211], [0.733, 1.219, 8.68], [1.993, 4.973, 3.675], [0.476, 10.52, 1.016], [0.653, 3.619, 5.401], [10.526, 9.744, 5.057], [11.366, 3.53, 2.902], [1.831, 7.508, 4.513], [11.056, 6.594, 9.354], [9.016, 3.491, 8.038], [5.798, 8.855, 7.608], [4.535, 9.137, 9.778], [1.59, 3.617, 7.845], [8.424, 0.99, 7.892], [10.116, 7.217, 0.442], [3.717, 4.346, 10.16], [4.002, 10.754, 7.136], [7.848, 2.551, 5.875], [2.07, 9.761, 5.833], [7.727, 9.224, 4.262], [1.687, 10.276, 8.463], [5.902, 7.578, 3.265], [4.53, 3.124, 6.217], [7.361, 6.877, 11.411], [10.911, 10.619, 7.385], [1.85, 8.334, 1.489], [10.914, 0.997, 2.768], [8.288, 7.979, 2.156], [6.219, 10.822, 5.853], [8.87, 2.534, 3.451], [9.73, 2.845, 1.021], [4.962, 2.41, 11.18], [6.402, 10.044, 2.251], [1.14, 10.22, 3.567], [2.07, 2.214, 3.697], [6.712, 4.527, 9.117], [8.804, 5.314, 1.485], [2.654, 10.226, 11.287], [2.192, 1.3, 6.564], [3.289, 2.089, 8.993], [10.33, 7.951, 7.126], [8.15, 10.693, 9.756], [7.245, 1.628, 10.167], [6.666, 1.066, 1.291], [2.374, 2.265, 0.048], [5.154, 10.968, 0.105], [4.393, 8.608, 0.867], [3.651, 6.648, 2.244], [6.279, 1.718, 3.965], [9.061, 4.484, 10.43], [6.073, 11.461, 8.436], [2.266, 5.535, 6.238], [7.197, 3.504, 0.465], [10.853, 10.975, 9.991], [4.931, 6.626, 8.98], [4.262, 0.324, 2.441], [9.661, 8.714, 9.876], [8.396, 0.246, 4.604], [4.24, 6.038, 4.597], [3.26, 8.286, 7.695], [10.332, 1.836, 6.345], [3.457, 9.087, 3.418]], "Si": [[4.668, 8.104, 8.536], [2.6, 6.069, 4.712], [0.296, 11.13, 8.687], [8.585, 6.858, 0.958], [10.073, 9.447, 6.56], [7.478, 0.484, 9.066], [10.312, 6.518, 7.907], [1.346, 9.379, 0.351], [3.497, 2.781, 10.512], [3.355, 8.203, 2.047], [1.197, 3.578, 3.866], [7.003, 8.686, 2.912], [4.215, 9.747, 11.19], [8.958, 2.253, 7.027], [4.99, 6.218, 3.118], [6.501, 2.083, 0.049], [9.478, 10.209, 10.502], [8.312, 4.617, 8.961], [5.601, 11.353, 1.657], [1.981, 2.014, 7.989], [10.196, 2.447, 2.539], [5.589, 10.431, 7.314], [2.06, 9.133, 4.312], [2.712, 9.762, 7.323], [10.735, 7.686, 10.486], [7.727, 10.425, 5.342], [7.782, 1.821, 4.422], [8.762, 4.031, 0.487], [0.997, 4.56, 6.668]]}}, "structure_relaxed_by_dft": {"cubic_cell_side_angstrom": 11.426, "positions_angstrom": {"La": [[1.962, 0.768, 1.672], [4.262, 1.466, 4.932], [4.538, 4.507, 7.848], [0.309, 0.566, 5.262], [5.532, 5.483, 11.297], [10.148, 10.061, 2.589]], "O": [[8.473, 9.82, 6.635], [0.703, 8.414, 10.618], [9.191, 10.199, 0.59], [11.117, 5.405, 6.998], [5.685, 5.049, 2.284], [8.755, 5.995, 8.171], [0.731, 1.213, 8.676], [2.01, 4.95, 3.641], [0.423, 10.437, 0.999], [0.659, 3.594, 5.366], [10.495, 9.698, 5.012], [11.326, 3.534, 2.868], [1.796, 7.481, 4.472], [11.027, 6.534, 9.305], [8.988, 3.475, 8.05], [5.786, 8.844, 7.583], [4.466, 9.182, 9.701], [1.581, 3.602, 7.826], [8.425, 0.967, 7.88], [10.107, 7.203, 0.444], [3.71, 4.324, 10.153], [3.973, 10.716, 7.091], [7.844, 2.546, 5.878], [2.036, 9.73, 5.8], [7.722, 9.191, 4.255], [1.674, 10.23, 8.449], [5.899, 7.537, 3.259], [4.465, 3.173, 6.18], [7.345, 6.853, 11.391], [10.885, 10.578, 7.338], [1.85, 8.263, 1.464], [10.847, 0.992, 2.752], [8.288, 7.956, 2.167], [6.205, 10.802, 5.82], [8.838, 2.575, 3.446], [9.684, 2.825, 0.999], [4.953, 2.365, 11.145], [6.387, 10.008, 2.26], [1.165, 10.216, 3.52], [2.049, 2.184, 3.67], [6.673, 4.512, 9.099], [8.802, 5.302, 1.514], [2.643, 10.212, 11.294], [2.185, 1.287, 6.544], [3.285, 2.065, 8.969], [10.317, 7.91, 7.083], [8.054, 10.594, 9.7], [7.26, 1.619, 10.15], [6.674, 1.07, 1.311], [2.36, 2.248, 0.062], [5.168, 10.933, 0.108], [4.392, 8.557, 0.83], [3.684, 6.591, 2.2], [6.268, 1.727, 3.953], [9.028, 4.518, 10.407], [6.029, 0.058, 8.381], [2.236, 5.525, 6.218], [7.164, 3.516, 0.472], [10.75, 10.933, 9.936], [4.898, 6.636, 9.008], [4.244, 0.316, 2.437], [9.625, 8.648, 9.814], [8.389, 0.261, 4.582], [4.215, 6.054, 4.599], [3.245, 8.243, 7.64], [10.335, 1.843, 6.351], [3.46, 9.023, 3.397]], "Si": [[4.645, 8.1, 8.507], [2.577, 6.054, 4.697], [0.278, 11.088, 8.66], [8.58, 6.839, 0.969], [10.052, 9.403, 6.523], [7.448, 0.477, 9.037], [10.268, 6.48, 7.864], [1.333, 9.323, 0.344], [3.492, 2.753, 10.486], [3.359, 8.144, 2.018], [1.198, 3.565, 3.833], [6.991, 8.65, 2.913], [4.204, 9.734, 11.148], [8.955, 2.241, 7.031], [4.993, 6.171, 3.132], [6.496, 2.081, 0.062], [9.393, 10.134, 10.446], [8.273, 4.616, 8.942], [5.598, 11.319, 1.664], [1.976, 2.001, 7.97], [10.152, 2.45, 2.52], [5.56, 10.421, 7.278], [2.051, 9.104, 4.276], [2.685, 9.726, 7.291], [10.716, 7.638, 10.429], [7.716, 10.399, 5.326], [7.77, 1.835, 4.419], [8.728, 4.036, 0.495], [0.982, 4.531, 6.642]]}}, "run_times": ["melt and quench on the learned potential PET-MAD-S 1.6 (with VASP's single points, to correct its pressure), 6 runs (97 to 102 atoms): 6,422 to 8,557 s each on 4 vCPUs (AMD EPYC).", "r²SCAN+rVV10 relaxation in VASP, 6 runs (97 to 102 atoms): 268 to 2,185 s each on 16 vCPUs (AMD EPYC, Intel Xeon).", "r²SCAN response to a field in VASP, 4 runs (97 to 102 atoms): 1,085 to 2,653 s each on 16 vCPUs (AMD EPYC, Intel Xeon).", "r²SCAN+rVV10 force constants in VASP, 4 runs (97 to 102 atoms): 652 to 1,025 s each on 16 vCPUs (AMD EPYC).", "r²SCAN+rVV10 elastic constants in VASP, 6 runs (97 to 102 atoms): 946 to 2,690 s each on 16 vCPUs (AMD EPYC, Intel Xeon).", "HSE06 levels in VASP, 4 runs (97 to 102 atoms): 158 to 216 s each on 16 vCPUs (AMD EPYC, Intel Xeon).", "r²SCAN response to a field in VASP (again, by damped steps, as the Born charges had missed their sum rule) (102 atoms): 2,249 s on 16 vCPUs (AMD EPYC).", "r²SCAN+U levels in VASP, 4 runs (97 to 102 atoms): 163 to 296 s each on 4 vCPUs (AMD EPYC, Intel Xeon).", "r²SCAN+U optical spectrum in VASP, 4 runs (97 to 102 atoms): 365 to 671 s each on 16 vCPUs (AMD EPYC)."]}